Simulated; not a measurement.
{"formula": "TiSi2O6", "space_group": "C2/c", "property": "point defect", "of": {"defect": "Si on Ti's site"}, "method": {"name": "HSE06 supercell at one k-point, with the atoms held where r²SCAN left them after a search in PBEsol, and corrected for its size", "program": "VASP 6.6.1, with our DFT code for the band gap and the permittivities, and pydefect 0.10.1 for the correction", "known_error": "This sort of defect wasn't checked systematically, but donors' levels deeper than 0.1 eV were 0.3 eV from measured ones on average, and anion vacancies' 0.5 eV; it binds localised holes less deeply than our study in r²SCAN, by up to 2 eV in the widest gaps."}, "notes": ["Charges from +2 to −2 were calculated, in a supercell of 72 atoms whose images lie 9.6 Å apart. There, at one mean-value k-point, away from Γ, VASP relaxed 16 defect structures with PBEsol, and then, with r²SCAN, the best at each charge that the defect held. A relaxation stops, often at its first step in the second functional, once it is predicted to gain under 4 meV more in the first or 8 meV in the second, and that gain is counted. One that runs out of steps may have up to 50 meV left. The size correction (after Kumagai and Oba) uses a static permittivity of 7.9 to 10.0 by axis.", "An electron that might trap itself beside it wasn't sought.", "The remaining notes are on the crystal's structure and ground state.", "In a wide-gap oxide of Ti, V, Nb, Ta, Mo or W, the gap in r²SCAN is typically 0 to 15% below the measured edge of absorption, by our tests."], "caution": "Some of these results are doubtful; see the notes after them.", "values": {"stable_charges": null, "transition_levels": null}, "structure": {"cell": {"a": 9.615, "b": 8.729, "c": 5.312, "beta": 109.93}, "sites": [["Ti", "4e", 0, 0.1083, 0.25], ["Si", "8f", 0.2017, 0.4164, 0.2499], ["O", "8f", 0.1166, 0.0697, 0.6332], ["O", "8f", 0.1397, 0.2422, 0.2226], ["O", "8f", 0.1419, 0.4931, 0.9574]], "relaxed_in": "r²SCAN", "starting_structure": "a calculated one from the Materials Project"}, "ground_state": {"method": "r²SCAN", "program": "our DFT code", "energy_above_hull_meV_per_atom": 24, "magnetic_order": "none"}, "notes_on_the_results": {"notes": ["VASP then ran HSE06 on two of the defect's structures and on the perfect cell, with the atoms held. Those are the states that were stable in r²SCAN or might become so, and the hybrid hasn't tested any other charge. The valence-band top is the perfect cell's highest level, moved by r²SCAN's step from its k-point to the true top, and the gap of 5.2 eV is HSE06's by our DFT code.", "Its levels in HSE06 aren't settled, since the study in r²SCAN, with self-interaction taken out, traps a hole on it, and the hybrid binds it less than that study does, and by under 0.6 eV if at all, on a structure from that study.", "Counting from the valence-band top, the study from r²SCAN's energies, in the same gap, has (+1/0) at 1.17 eV. That study's energy at a charge of +1 isn't plain r²SCAN's, whose self-interaction tends to spread a carrier. The trapped hole's energy is taken from its orbital, as calculated in the same structure without that carrier.", "These further numbers aren't settled. By HSE06's own states, at +1 and 0, (+1/0) lies 0.50 eV above the valence-band top."]}, "run_times": {"this_property": ["Our DFT code, r²SCAN single point (18 atoms, 48 k-points): 3 s on 16 vCPUs (AMD EPYC).", "Our DFT code, HSE06 single point with band energies (18 atoms, 30 k-points, bands at 3 k-points): 72 s on 16 vCPUs (Intel Xeon).", "Our DFT code, r²SCAN single point with band energies (18 atoms, 96 k-points, bands at 4 k-points): 2 s on one H100 GPU.", "Our DFT code, r²SCAN DFPT Γ-point phonons, permittivity and Born charges with their ground state (18 atoms, 48 k-points, further k-points of its own for the field's response): 4 s on one H100 GPU.", "pydefect, finite-size charge corrections, 22 runs: 2 to 5 s each on 4 vCPUs (AMD EPYC), summing to 65 s.", "Its runs, timed or not, include those on the perfect crystal, and the semilocal search for the defect's structures."]}}